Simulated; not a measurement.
{"formula": "PdC10N2H10Cl2", "space_group": "P-1", "property": "orbital make-up of the electronic states", "method": {"name": "r²SCAN+rVV10, with Löwdin's projections of the states", "program": "our DFT code", "known_error": "In our tests on 61 crystals, our DFT code and VASP agreed within 0.05 eV on a centre and 1 point on a share nine times in ten, but another choice of orbitals often changes a share by 10 to 60% of itself, and typically moves a centre by 0.1 eV, or by 0.3 for an early metal's d and 0.7 for a metal's p."}, "notes": ["Our DFT code projects the states on free atoms' orbitals, made orthogonal by Löwdin's method, and our own script averages over energy, so counts and shares are approximate.", "A shell's centre is the mean energy of the middle 80% of its filled states, over all its element's atoms, and its marks are the means around their 10% and 90% points. Its count includes its share of the bonds, so a formally empty shell has one too.", "Energies are from the valence-band top, and states are counted down to −12 eV. A shell may have gaps between its marks, so its centre is a mean and needn't be a level. Weight in a distant band can pull a mark far out, and the centre too.", "The shares of the highest filled and the lowest empty state are means over any states that are degenerate with them. Those within 0.3 eV can differ, since a flatter band nearby can outweigh that state.", "The rest of the states lies in shells that aren't named, such as most elements' outer s, or in no orbital, as between the atoms. Most metals' empty p shells aren't projected on, so their neighbours' counts and shares take in part of that weight.", "The remaining notes are on the crystal's structure and ground state.", "In a crystal of molecules, the gap in r²SCAN+rVV10 was typically 35 to 45% narrower than by G₀W₀ in our tests."], "caution": "Some of these results are doubtful; see the notes after them.", "values": {"filled_shells": {"N 2p": {"electrons_per_atom": 3.5, "centre_eV": -5.37, "lower_mark_eV": -10.4, "upper_mark_eV": -2.0}, "H 1s": {"electrons_per_atom": 0.7, "centre_eV": -6.09, "lower_mark_eV": -10.3, "upper_mark_eV": -3.4}, "Pd 4d": {"electrons_per_atom": 8.7, "centre_eV": -1.51, "lower_mark_eV": -4.5, "upper_mark_eV": -0.1}, "C 2p": {"electrons_per_atom": 2.9, "centre_eV": -5.11, "lower_mark_eV": -10.0, "upper_mark_eV": -1.5}, "Cl 3p": {"electrons_per_atom": 5.6, "centre_eV": -1.64, "lower_mark_eV": -3.6, "upper_mark_eV": -0.2}}, "shares_within_0.3_eV_of_the_valence_band_top_percent": {"Pd 4d": 58, "Cl 3p": 28, "C 2p": 7, "N 2p": 1, "the rest": 6}, "shares_within_0.3_eV_of_the_conduction_band_bottom_percent": {"Pd 4d": 42, "Cl 3p": 25, "N 2p": 14, "C 2p": 5, "H 1s": 2, "the rest": 12}, "shares_of_the_highest_filled_state_percent": {"Pd 4d": 49, "Cl 3p": 47, "C 2p": 2, "the rest": 2}, "shares_of_the_lowest_empty_state_percent": {"Pd 4d": 41, "Cl 3p": 24, "N 2p": 14, "C 2p": 7, "H 1s": 3, "the rest": 12}}, "structure": {"cell": {"a": 5.39, "b": 6.747, "c": 7.57, "alpha": 81.91, "beta": 85.27, "gamma": 91.52}, "sites": [["N", "2i", 0.2462, 0.8575, 0.8508], ["H", "2i", 0.0555, 0.9221, 0.6263], ["H", "2i", 0.2241, 0.3872, 0.1124], ["H", "2i", 0.2696, 0.3945, 0.4383], ["H", "2i", 0.3564, 0.7613, 0.4298], ["H", "2i", 0.457, 0.7784, 0.0643], ["Pd", "1a", 0, 0, 0], ["C", "2i", 0.2179, 0.8512, 0.677], ["C", "2i", 0.3795, 0.3197, 0.1768], ["C", "2i", 0.3875, 0.7616, 0.5694], ["C", "2i", 0.4069, 0.3251, 0.3566], ["C", "2i", 0.4435, 0.7726, 0.9233], ["Cl", "2i", 0.0512, 0.2823, 0.7852]], "relaxed_in": "r²SCAN+rVV10", "starting_structure": "a measured one from the Crystallography Open Database"}, "ground_state": {"method": "r²SCAN+rVV10", "program": "our DFT code", "energy_above_hull_meV_per_atom": 235, "magnetic_order": "none"}, "notes_on_the_results": {"notes": ["What a shell has below the lowest energy that is counted, as in the 2s bands of N, O and F, is left out, so its count can be short. That limit may run through a band here, so the marks and centres of N 2p, H 1s and C 2p may depend on it."]}, "run_times": {"this_property": ["Our DFT code, r²SCAN+rVV10 single point with density of states (25 atoms, 80 k-points, 792-point k-mesh for the density of states): 50 s on 16 vCPUs (AMD EPYC)."]}}